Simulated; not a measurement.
{"formula": "InAs", "space_group": "F-43m", "property": "point defect", "of": {"defect": "Br on As's site"}, "method": {"name": "r²SCAN+rVV10 supercell at one k-point, searched from several starting structures in PBEsol, corrected for its size, and set against HSE06's band edges, with the energies of the states that are stable or nearly so from a larger supercell of 128 atoms", "program": "VASP 6.6.1, with our DFT code for the band edges and the permittivity, and pydefect 0.10.1 for the correction", "known_error": "This sort of defect wasn't checked systematically, but donors' levels deeper than 0.1 eV were 0.4 eV from measured ones on average, and anion vacancies' 0.6 eV; formation energies were 0.5 eV off for Schottky and Frenkel pairs, nearly all in halides, and a like calculation of neutral oxygen vacancies was 0.8 eV off; those tests had no larger supercell. This method failed a later check on impurities in Ge, which was that check's only host with a gap under 1 eV. It missed 7 of 21 measured levels, and we allowed at most a fifth. With each missed one put at a band edge, it was off by 24% of the gap on average, and a guess of mid-gap by 23%. That leaves out 9 more, which it hadn't settled or hadn't been run for."}, "notes": ["Charges from +2 to −4 were calculated, in a supercell of 54 atoms whose images lie 12.9 Å apart. There, at one mean-value k-point, away from Γ, VASP relaxed 26 defect structures with PBEsol, and then, with r²SCAN+rVV10, the best at each charge that the defect held. A relaxation stops, often at its first step in the second functional, once it is predicted to gain under 4 meV more in the first or 8 meV in the second, and that gain is counted. One that runs out of steps may have up to 50 meV left. The size correction (after Kumagai and Oba) uses a static permittivity of 14.9, from our DFT code's perturbation theory with r²SCAN. That functional gives this crystal a direct gap of only 0.15 eV, so the permittivity is a rough one, from a coarse k-mesh that avoids the points of high symmetry.", "Br₂ is taken as no richer than at 1000 K and 1 bar, and all else is at 0 K."], "caution": "Some of these results are doubtful; see the notes after them.", "values": {"host_band_gap_eV": 0.43, "stable_charges": [2, 1, 0], "transition_levels": [{"charges": "+2/+1", "above_valence_band_eV": 0.41, "below_conduction_band_eV": 0.01, "kind": "shallow donor"}, {"charges": "+1/0", "above_valence_band_eV": 0.42, "below_conduction_band_eV": 0.0, "kind": "shallow donor"}], "formation_energy_with_fermi_level_at_valence_band_top_eV": {"+2": -0.01, "+1": 0.41, "0": 0.83}, "formation_energy_with_fermi_level_in_mid_gap_eV": 0.42, "growth_for_these_energies": {"favours_the_defect": "most", "chemical_potentials_from_elements_at_0_K_eV": {"Br": -1.48, "As": -0.72}, "in_equilibrium_with": ["solid InBr from the Materials Project"]}}, "structure": {"cell": {"a": 6.082}, "sites": [["In", "4a", 0, 0, 0], ["As", "4c", 0.25, 0.25, 0.25]], "relaxed_in": "r²SCAN+rVV10", "starting_structure": "a measured one from the Crystallography Open Database"}, "ground_state": {"method": "r²SCAN+rVV10", "program": "our DFT code", "energy_above_hull_meV_per_atom": 0, "magnetic_order": "none"}, "notes_on_the_results": {"notes": ["Aligned by the mean electrostatic potential, HSE06's valence-band top lies 0.14 eV below r²SCAN+rVV10's, and its conduction-band bottom 0.16 eV above r²SCAN+rVV10's, whose gap is 0.13 eV with the supercell's settings. Unless it is said below, a deep level stays put while those edges move, so its depth changes by that edge's shift.", "With r²SCAN+rVV10, VASP also relaxed the states that are stable or nearly so in a larger supercell, of 128 atoms whose images lie 17.2 Å apart, and corrected them likewise. That changed their energies by −0.02 eV at +2. The results include those changes, while the structures and any other state's energy are the first cell's. Counting from the valence-band top, the first cell alone gave (+2/+1) shallow, about 0.011 eV from the conduction-band bottom by a hydrogen-like model; (+1/0) shallow, under 0.01 eV from the conduction-band bottom by a hydrogen-like model.", "The level (+2/+1) is shallow: no deeper state of its electron was found by a search that began in PBEsol, and a hydrogen-like model with a calculated band mass of 0.046 free-electron masses binds it by roughly 0.011 eV. The level (+1/0) is shallow: no deeper state of its electron was found by a search that began in PBEsol, and a hydrogen-like model with a calculated band mass of 0.046 free-electron masses binds it by under 0.01 eV.", "At a charge of +2, it has 4 In at 2.88 to 3.01 Å, where As had 4 In at 2.63 Å.", "At a charge of −4 at least one starting structure didn't settle, or rearranged the whole cell, and is left out.", "With the Fermi level at the valence-band top, the formation energy is 3.68 eV at a charge of −1, 4.65 eV at −2, 6.76 eV at −3 and 8.99 eV at −4. By these runs those charges are never stable, and in a larger cell the defect may not keep them.", "With so narrow a gap in r²SCAN the bands are far from parabolic, so the band mass is rough, and so is a shallow level's depth. Only the nearest neighbours are listed, so longer bonds may be left out.", "The functionals r²SCAN+rVV10, HSE06 and DD-RSH-CAM agree that this defect can turn positive (a donor level), and that it is stable at a charge of +2, +1 and 0. A level counts here however deep it is, and needn't dope the crystal. Of the levels that can be compared, (+2/+1) differs most: r²SCAN+rVV10, HSE06 and DD-RSH-CAM make it shallow by the same hydrogen-like model, and differ by 3% of the gap. These results aren't independent: each hybrid starts from r²SCAN+rVV10's structures and spins and tries no other charge, and r²SCAN+rVV10 takes HSE06's band edges.", "The remaining notes are on the crystal's structure and ground state.", "In r²SCAN+rVV10, a gap as narrow as this crystal's is often half the real one, or less."]}, "run_times": {"this_property": ["Our DFT code, r²SCAN single point, 2 runs (2 atoms): 2 s (6×6×6 k-mesh) and 6 s (9×9×9 k-mesh) on 4 vCPUs (AMD EPYC 9R45).", "Our DFT code, r²SCAN single point with band energies, 4 runs (2 atoms, 7×7×7 k-mesh): from 3 s (bands at 2 k-points) to 5 s (bands at 4 k-points) on 4 vCPUs, summing to 16 s.", "Our DFT code, HSE06 single point with band energies, 2 runs (2 atoms, 7×7×7 k-mesh): 5 s (bands at 1 k-point) and 17 s (bands at 2 k-points) on 16 vCPUs (AMD EPYC).", "Our DFT code, r²SCAN DFPT permittivity and Born charges with their ground state (2 atoms, 5×5×5 k-mesh): 16 s on 4 vCPUs (Intel Xeon Platinum 8488C).", "Our DFT code, r²SCAN DFPT Γ-point phonons with their ground state (2 atoms, 5×5×5 k-mesh): 31 s on 4 vCPUs (Intel Xeon Platinum 8259CL).", "pydefect, finite-size charge corrections, 30 runs: 2 to 3 s each on 4 vCPUs (AMD EPYC), summing to 75 s.", "Its runs, timed or not, include those on the perfect crystal, and any on an element, but not those behind its hull of competing phases."]}}